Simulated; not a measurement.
{"material": "amorphous SiO₂/largely crystalline HfO₂ with an oxide layer of 50% C and 50% Y", "family": "dipole layers between amorphous silica and largely crystalline hafnia", "design": {"dopant": "Y", "codopant": "C", "share": 50}, "added_cations_1e14_per_cm2": {"C": 3.63, "Y": 3.63}, "method": "Learned potentials made this structure. NEP89 quenched the two films, and PET-MAD relaxed them, and then, with every mass set to 25 u, melted the middle of the stack at 5000 K, held it at 3200 K for 4.5 ps, cooled it to 1400 K in 9 ps and then to 100 K, and relaxed it. r²SCAN at 500 eV (PAW, Γ point, dipole correction) then relaxed it for up to 12 steps, towards 0.12 eV/Å. Atoms tagged 0 stayed where the potentials put them, and those tagged 2 moved as one body. The undoped stacks' and crystalline oxides' values were calculated beforehand in the DFT code, with the same PAW files. A threshold shift is the vacuum step of a blank, which is the same stack with a layer of HfO₂, less this stack's. In trials with C alone, no chain of bonds joined the silica to the hafnia in 12 of 16 cells. The shift of such a cell is that of two separate faces with the oxide between them, and not of a bonded gate stack. About half of the carbon was free CO₂.", "check_against_measurements": "This method missed its check: for six elements, differences between mean shifts were 0.32 V off, where 0.25 was allowed and predicting no change gives 0.44. That supports a large change's direction, and not its size. The other quantities are unchecked. No measured shift was compared for C. Measured with Y alone, in other stacks: −0.14 V for 0.1 nm of its oxide, and −0.22 V for 0.7 nm (Zheng et al., IEEE Transactions on Electron Devices, 2022).", "limits": "There is no silicon channel, gate metal or fixed charge, and the layer was put at the interface by hand. The potentials have no explicit long-range electrostatics. PET-MAD's energies favour large dipoles more than r²SCAN's do, so it probably exaggerates differences between layers. The slab's free faces can set its gap. The melt's height is fixed by an assumed volume for each oxide, which the added thickness mostly repeats.", "note": "This is one small glass. Its step scatters from glass to glass by 0.6 to 1.2 V, depending on the layer, so only the mean of many is a prediction. A state's shares are as the DFT code divides it among the atoms, and another division would give other shares.", "zero_of_the_shifts": "The blank only adds HfO₂ to HfO₂, which should shift nothing, yet its vacuum step lies 0.26 ± 0.05 V from that of the stack with no layer, for an unknown cause. So the zero of these shifts is unsure by about that much, and those from the blank were mostly more negative than the measured ones.", "threshold_shift_of_all_cells_V": {"mean": -0.481, "standard_error": 0.088, "cells": 124, "mean_from_the_stack_with_no_layer": -0.215}, "r2SCAN": {"vacuum_step_hafnia_less_silica_eV": -0.087, "slab_gap_eV": 3.79, "highest_filled_state_shares": {"Si": 0.0, "O": 0.96, "Hf": 0.04, "Y": 0.0, "C": 0.0}, "lowest_empty_state_shares": {"Si": 0.0, "O": 0.44, "Hf": 0.56, "Y": 0.0, "C": 0.0}, "threshold_shift_V": -0.534, "largest_force_left_eV_per_angstrom": 0.058, "dopants": {"C": {"effective_coordination_number": 2.92, "oxygen_bond_angstrom": 1.279, "share_of_its_oxygens_on_Si": 0.17, "share_of_its_oxygens_on_Hf": 0.58}, "Y": {"effective_coordination_number": 4.92, "oxygen_bond_angstrom": 2.252, "share_of_its_oxygens_on_Si": 0.57, "share_of_its_oxygens_on_Hf": 0.38}}, "Si_O_Si_bridges": 42, "oxygens_on_one_Si": 12, "O_O_bonds": 0}, "structure_from_the_learned_potentials": {"cell_angstrom": [10.5, 10.5, 30.0], "elements": "Si O O Si Si O O O O Si O O O Si O Si O Si O O O O Si O Si Si Si Si O O Si O O O Si Si Si Si O O O O Si O O O Si O O O O O O O O Si O O O O O O O O O Si O Si O Si O Si O O O Hf O O Hf O Hf Hf Hf O O Hf Hf O Hf O O O Hf O Hf O O O O O Hf Hf O O Hf O Hf O O O O O O Hf Hf O O Hf O O O O O Hf O Hf O O O Hf O Hf O O O Hf Hf O O Hf O O O O O Y Y O O Y O O C O C O O O O O Y C O O O C", "tags": "0111101011101010110111000111001100110100100001010011111111011110001000012122112121212112222112111121222122111121111221221211222222122112121121211111111111111111111111", "positions_angstrom": [[6.169, 8.598, 8.587], [0.592, 10.499, 11.694], [9.724, 3.214, 9.696], [9.466, 0.443, 11.847], [8.636, 5.349, 13.264], [3.147, 6.063, 6.828], [2.827, 4.948, 11.0], [7.966, 6.501, 6.084], [5.328, 8.198, 9.933], [8.782, 8.007, 11.916], [9.073, 4.599, 14.593], [3.481, 0.656, 8.247], [7.03, 5.49, 13.29], [1.668, 5.991, 7.518], [7.293, 7.653, 11.46], [1.436, 3.488, 6.218], [4.246, 2.243, 16.246], [5.405, 1.238, 15.877], [7.749, 8.847, 8.778], [6.908, 1.748, 15.483], [5.136, 1.411, 10.226], [1.947, 7.507, 11.343], [9.06, 3.06, 6.564], [9.16, 4.525, 7.208], [2.323, 1.757, 8.435], [10.213, 4.025, 11.0], [5.539, 5.142, 12.809], [1.787, 6.135, 10.585], [2.502, 4.258, 5.205], [5.231, 5.897, 5.428], [9.25, 8.264, 8.966], [9.021, 4.337, 12.021], [0.892, 1.212, 8.956], [1.892, 6.64, 8.997], [5.691, 7.84, 11.489], [4.062, 5.833, 15.509], [6.396, 6.218, 6.571], [5.715, 10.286, 13.453], [6.425, 4.864, 7.509], [9.197, 1.808, 7.598], [9.254, 6.857, 12.957], [5.918, 7.503, 7.427], [6.14, 3.351, 6.932], [2.119, 2.193, 6.882], [5.834, 2.175, 8.001], [2.769, 2.87, 9.503], [3.899, 4.96, 5.855], [5.271, 9.059, 12.482], [10.445, 3.09, 5.624], [4.702, 3.563, 6.182], [7.037, 9.864, 14.263], [4.66, 0.276, 14.649], [0.319, 5.458, 10.609], [3.761, 7.395, 15.367], [5.048, 6.417, 11.907], [5.077, 2.206, 11.661], [5.637, 3.733, 11.938], [9.174, 0.76, 10.246], [7.493, 2.953, 6.049], [4.615, 5.075, 14.155], [9.709, 8.084, 10.562], [10.487, 9.111, 8.44], [0.989, 3.14, 11.565], [9.209, 6.753, 8.415], [0.376, 6.528, 6.597], [5.028, 0.92, 8.666], [8.826, 9.556, 12.378], [9.854, 1.72, 9.08], [5.696, 10.062, 8.166], [9.309, 6.097, 6.967], [1.32, 4.409, 7.578], [2.514, 3.355, 11.041], [7.401, 10.063, 22.977], [8.637, 2.101, 18.802], [2.147, 2.328, 24.742], [5.652, 3.699, 23.267], [9.057, 9.192, 21.006], [3.294, 7.405, 18.624], [3.903, 6.283, 24.37], [0.697, 1.321, 19.868], [2.151, 3.698, 23.27], [7.697, 10.098, 16.126], [9.15, 8.949, 23.27], [4.836, 5.97, 20.258], [5.654, 5.137, 24.793], [7.397, 3.074, 19.95], [9.775, 5.623, 18.231], [7.4, 7.537, 22.786], [0.403, 6.284, 24.37], [0.398, 7.536, 22.785], [9.151, 7.579, 24.743], [5.642, 3.894, 18.815], [2.339, 0.428, 18.758], [5.653, 10.388, 24.793], [4.141, 7.929, 20.569], [5.539, 3.139, 21.164], [7.931, 4.854, 18.989], [8.997, 3.493, 21.164], [2.148, 7.578, 24.745], [0.554, 5.251, 16.538], [2.15, 8.948, 23.271], [7.403, 6.284, 24.369], [3.896, 7.536, 22.786], [0.674, 9.591, 18.868], [0.401, 1.035, 24.368], [0.401, 10.062, 22.979], [0.262, 8.27, 20.295], [6.072, 7.94, 19.032], [2.221, 3.811, 21.136], [0.168, 4.162, 19.065], [0.397, 2.286, 22.783], [8.891, 8.203, 16.105], [3.593, 1.955, 19.666], [0.406, 3.064, 20.634], [7.326, 9.398, 19.94], [9.151, 10.387, 24.793], [3.894, 2.286, 22.784], [6.183, 5.831, 18.468], [0.403, 4.813, 22.98], [2.152, 10.386, 24.794], [2.19, 8.367, 21.086], [5.648, 2.329, 24.739], [3.833, 9.946, 19.808], [4.748, 0.93, 20.946], [2.154, 5.136, 24.795], [3.902, 1.035, 24.368], [9.148, 2.329, 24.739], [3.901, 4.812, 22.98], [5.649, 7.578, 24.741], [9.151, 3.7, 23.267], [7.954, 6.395, 17.074], [7.402, 1.035, 24.366], [3.9, 10.062, 22.98], [8.264, 9.892, 18.244], [2.667, 4.978, 15.866], [5.65, 8.95, 23.269], [4.033, 4.05, 20.082], [7.397, 2.288, 22.783], [5.622, 9.185, 21.234], [9.903, 0.743, 18.183], [9.152, 5.138, 24.793], [5.089, 5.788, 16.809], [7.402, 4.815, 22.977], [2.845, 5.206, 18.668], [1.218, 6.707, 18.856], [2.42, 1.353, 15.581], [8.903, 2.486, 14.772], [1.171, 1.412, 17.372], [5.874, 1.183, 12.619], [1.44, 9.1, 10.053], [3.487, 2.482, 11.983], [1.161, 3.396, 15.437], [1.78, 0.141, 12.394], [6.733, 8.108, 16.356], [1.42, 4.536, 15.944], [6.566, 0.858, 20.138], [3.045, 10.2, 17.049], [5.837, 0.026, 16.927], [1.719, 0.531, 13.574], [9.424, 7.096, 19.466], [4.516, 8.602, 16.959], [2.448, 6.395, 18.695], [9.349, 0.776, 16.187], [2.747, 10.309, 11.685], [9.235, 1.598, 12.885], [7.886, 7.539, 16.487]]}, "structure_after_r2SCAN": {"cell_angstrom": [10.5, 10.5, 30.0], "elements": "Si O O Si Si O O O O Si O O O Si O Si O Si O O O O Si O Si Si Si Si O O Si O O O Si Si Si Si O O O O Si O O O Si O O O O O O O O Si O O O O O O O O O Si O Si O Si O Si O O O Hf O O Hf O Hf Hf Hf O O Hf Hf O Hf O O O Hf O Hf O O O O O Hf Hf O O Hf O Hf O O O O O O Hf Hf O O Hf O O O O O Hf O Hf O O O Hf O Hf O O O Hf Hf O O Hf O O O O O Y Y O O Y O O C O C O O O O O Y C O O O C", "tags": "0111101011101010110111000111001100110100100001010011111111011110001000012122112121212112222112111121222122111121111221221211222222122112121121211111111111111111111111", "positions_angstrom": [[6.169, 8.598, 8.587], [0.648, 10.477, 11.551], [9.76, 3.218, 9.672], [9.534, 0.4, 11.818], [8.64, 5.25, 13.242], [3.147, 6.063, 6.828], [2.863, 4.955, 10.982], [7.966, 6.501, 6.084], [5.319, 8.152, 9.892], [8.806, 7.967, 11.933], [9.04, 4.448, 14.555], [3.481, 0.656, 8.247], [7.038, 5.426, 13.231], [1.668, 5.991, 7.518], [7.282, 7.741, 11.499], [1.436, 3.488, 6.218], [4.32, 1.942, 16.311], [5.486, 0.978, 15.857], [7.749, 8.847, 8.778], [6.993, 1.47, 15.467], [5.152, 1.356, 10.209], [1.985, 7.524, 11.321], [9.06, 3.06, 6.564], [9.16, 4.525, 7.208], [2.323, 1.757, 8.435], [10.255, 4.007, 10.989], [5.595, 5.046, 12.654], [1.812, 6.136, 10.597], [2.502, 4.258, 5.205], [5.231, 5.897, 5.428], [9.245, 8.258, 8.98], [9.039, 4.288, 11.974], [0.892, 1.212, 8.956], [1.892, 6.64, 8.997], [5.677, 7.813, 11.45], [4.017, 5.43, 15.298], [6.396, 6.218, 6.571], [5.687, 10.214, 13.324], [6.425, 4.864, 7.509], [9.197, 1.808, 7.598], [9.243, 6.768, 12.932], [5.918, 7.503, 7.427], [6.14, 3.351, 6.932], [2.119, 2.193, 6.882], [5.834, 2.175, 8.001], [2.794, 2.876, 9.483], [3.899, 4.96, 5.855], [5.12, 9.029, 12.366], [10.445, 3.09, 5.624], [4.702, 3.563, 6.182], [7.002, 9.653, 14.036], [4.682, 0.193, 14.536], [0.354, 5.449, 10.618], [3.645, 6.973, 15.27], [5.098, 6.355, 11.815], [5.129, 2.179, 11.608], [5.754, 3.688, 11.724], [9.164, 0.756, 10.236], [7.493, 2.953, 6.049], [4.604, 4.799, 13.904], [9.694, 8.028, 10.554], [10.474, 9.11, 8.441], [1.039, 3.13, 11.546], [9.209, 6.753, 8.415], [0.376, 6.528, 6.597], [5.028, 0.92, 8.666], [8.982, 9.503, 12.413], [9.854, 1.72, 9.08], [5.696, 10.062, 8.166], [9.309, 6.097, 6.967], [1.32, 4.409, 7.578], [2.562, 3.36, 11.028], [7.494, 9.518, 22.615], [8.696, 1.597, 18.45], [2.24, 1.782, 24.38], [5.745, 3.154, 22.905], [9.163, 8.714, 20.69], [3.307, 6.87, 18.342], [3.996, 5.738, 24.008], [0.746, 0.814, 19.581], [2.244, 3.152, 22.907], [7.729, 9.731, 15.88], [9.244, 8.404, 22.908], [4.9, 5.428, 19.915], [5.747, 4.592, 24.431], [7.472, 2.562, 19.606], [9.786, 5.196, 17.933], [7.493, 6.992, 22.423], [0.496, 5.739, 24.008], [0.491, 6.991, 22.423], [9.244, 7.034, 24.381], [5.732, 3.371, 18.48], [2.398, -0.091, 18.485], [5.746, 9.842, 24.43], [4.226, 7.398, 20.233], [5.62, 2.588, 20.806], [7.997, 4.358, 18.632], [9.076, 3.006, 20.799], [2.241, 7.032, 24.383], [0.702, 5.061, 16.273], [2.243, 8.403, 22.909], [7.496, 5.739, 24.007], [3.989, 6.991, 22.424], [0.756, 9.063, 18.574], [0.494, 0.49, 24.005], [0.494, 9.517, 22.617], [0.352, 7.756, 20.013], [6.103, 7.425, 18.712], [2.294, 3.31, 20.767], [0.181, 3.654, 18.642], [0.49, 1.741, 22.421], [8.87, 7.799, 15.77], [3.659, 1.401, 19.382], [0.472, 2.602, 20.245], [7.424, 8.854, 19.639], [9.244, 9.842, 24.431], [3.988, 1.741, 22.422], [6.232, 5.327, 18.148], [0.496, 4.268, 22.618], [2.245, 9.841, 24.432], [2.297, 7.929, 20.758], [5.742, 1.784, 24.376], [3.973, 9.385, 19.371], [4.859, 0.374, 20.601], [2.247, 4.591, 24.432], [3.995, 0.49, 24.006], [9.241, 1.784, 24.377], [3.994, 4.267, 22.617], [5.742, 7.033, 24.379], [9.244, 3.155, 22.905], [7.942, 6.027, 16.802], [7.495, 0.49, 24.004], [3.994, 9.517, 22.618], [8.336, 9.38, 17.956], [2.684, 4.38, 15.458], [5.744, 8.405, 22.906], [4.11, 3.498, 19.733], [7.49, 1.743, 22.42], [5.698, 8.675, 20.885], [9.978, 0.222, 17.905], [9.245, 4.592, 24.431], [5.09, 5.296, 16.53], [7.495, 4.27, 22.615], [2.882, 4.669, 18.332], [1.266, 6.145, 18.73], [2.545, 1.096, 15.428], [9.042, 2.298, 14.818], [1.234, 0.949, 17.13], [5.91, 1.144, 12.562], [1.52, 9.054, 9.938], [3.558, 2.508, 11.965], [0.949, 3.029, 15.346], [1.852, 0.161, 12.183], [6.708, 7.717, 16.02], [1.399, 4.176, 15.706], [6.67, 0.319, 19.806], [3.102, 9.801, 16.733], [5.889, -0.362, 16.743], [1.846, 0.518, 13.367], [9.432, 6.643, 19.178], [4.545, 8.199, 16.798], [2.483, 5.852, 18.447], [9.416, 0.333, 15.929], [2.798, 10.39, 11.412], [9.329, 1.556, 12.86], [7.86, 7.154, 16.176]]}, "run_times": ["melt and quench of 2 cells with the learned potential PET-MAD, 64 runs (166 atoms): 2,106 to 6,745 s each on 4 vCPUs (AMD EPYC, Intel Xeon).", "r²SCAN relaxation, 125 runs (166 atoms): 161 to 999 s each on 16 vCPUs (AMD EPYC, Intel Xeon).", "HSE06 single point, 4 runs (166 atoms): 435 to 1,223 s each on 16 vCPUs (AMD EPYC, Intel Xeon)."]}